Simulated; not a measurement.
{"property": "how strain changes a point defect's energies", "host": "rock-salt TiC", "formula": "TiC", "defect": "Pt on a site of Ti", "symbol": "Pt_Ti", "method": "Plane-wave PAW DFT, in a supercell of 128 sites with 6×6×6 k-points, Methfessel–Paxton smearing of 0.2 eV and the defect's own symmetry, at 0 K and without vibrations, dispersion or spin–orbit coupling. It started on that site and was rattled and relaxed, and no other site was searched. PBEsol relaxed the atoms to 0.005 eV/Å without strain, and to 0.01 at each strain of the series. r²SCAN and RPBE each moved the atoms again, without strain. Each method has its own lattice and elastic constants, and its cutoff's middle is 390 eV in PBEsol, 570 eV in r²SCAN and 390 eV in RPBE. Each relaxed cell was searched for lower electronic states of that symmetry. A strained one starts from the unstrained structure and magnetic order, so another form may come lower under strain. Dipoles come from the stress less the perfect supercell's, averaged over the defect's own symmetry.", "known_error": "On about 4×4×4 k-points the main method (PBEsol, or RPBE in Fe, Co and Ni) missed 63 measured volumes of solutes and vacancies in elemental metals by just over 25% of their mean size on average, with every clear sign right, which narrowly fails a mark that was set beforehand. It was worst in iron and for both vacancies that were checked, whose contractions came out about twice the measured ones. No compound was checked. The series' departures from straight lines depend on the k-mesh, and are unsure.", "definitions": "Strain and stress are positive in tension. The conventional cell's a lies along x and its b in the plane of x and y, and tensors are listed as xx, yy, zz, yz, xz and xy. The elastic dipole is minus the formation energy's slope in the strain, with the atoms' chemical potentials fixed. The relaxation volume is that energy's slope in the pressure, where 1 Å³ is 6.24 meV/GPa. It's the crystal's change of volume at a fixed number of sites. An atom's listed neighbours are only its nearest, and may leave out bonds that are over about a tenth longer. Under biaxial strain the crystal is a film on the named plane with a free face, and under uniaxial stress a bar along the named direction with free sides, both by linear elasticity.", "notes": [], "host_crystal": {"space_group": "Fm-3m", "a_b_c_Å": {"PBEsol": [4.293, 4.293, 4.293], "r²SCAN": [4.328, 4.328, 4.328], "RPBE": [4.359, 4.359, 4.359]}, "volume_per_atom_Å3": {"PBEsol": 9.89, "r²SCAN": 10.13, "RPBE": 10.36}, "bulk_modulus_GPa": {"PBEsol": 268, "r²SCAN": 263, "RPBE": 238}, "elastic_constants_in_PBEsol_GPa": {"C11": 556, "C12": 124, "C44": 173}}, "structure_in_PBEsol": {"point_group_within_0.04_Å": "m-3m", "in_words": "One Pt has 6 C at 2.18 Å, and lies on a site of Ti, which in the perfect crystal has 6 neighbours at a mean 2.15 Å.", "nearest_atoms_Å": ["Pt 0.00 0.00 0.00", "C 2.18 0.00 0.00", "C 0.00 0.00 -2.18", "C 0.00 0.00 2.18", "C 0.00 -2.18 0.00", "C 0.00 2.18 0.00", "C -2.18 0.00 0.00"]}, "Bader_charges_and_volumes_in_PBEsol": "Pt +0.39 e and 14.1 Å³; the perfect host's C -1.66 e and 11.8 Å³; the perfect host's Ti +1.66 e and 8.0 Å³", "elastic_dipole_eV": {"PBEsol": [1.9, 1.9, 1.9, 0.0, 0.0, 0.0], "r²SCAN": [1.6, 1.6, 1.6, 0.0, 0.0, 0.0], "RPBE": [1.8, 1.8, 1.8, 0.0, 0.0, 0.0]}, "relaxation_volume_Å3": {"PBEsol": 1.1, "r²SCAN": 1.0, "RPBE": 1.2}, "slopes_of_the_formation_energy": {"meV_per_%_of_biaxial_strain": {"(0 0 1)": {"PBEsol": -29, "r²SCAN": -24, "RPBE": -27}}, "meV_per_%_of_strain_under_uniaxial_stress": {"[1 0 0]": {"PBEsol": -12, "r²SCAN": -10, "RPBE": -11}}}, "agreement_of_the_methods": "Each of the defect's volumes and slopes has 3 methods. Of the 3 that aren't close to zero, they agree on every sign, and their range is a median 20% of the largest size.", "series_in_PBEsol": {"hydrostatic_pressure": {"volume_change_%": [-1.5, 0.0, 1.5], "pressure_GPa": [4.15, 0.0, -3.89], "defect": {"change_in_formation_energy_meV": [30, 0, -27], "mean_distance_from_Pt_to_its_6_nearest_C_Å": [2.166, 2.176, 2.186]}}, "biaxial_strain_on_(0 0 1)": {"strain_%": [-2.0, -1.0, 0.0, 1.0, 2.0], "stress_GPa": [-14.02, -6.61, 0.0, 5.9, 11.16], "volume_change_per_unit_strain": 1.55, "defect": {"change_in_formation_energy_meV": [77, 34, 0, -25, -42], "mean_distance_from_Pt_to_its_6_nearest_C_Å": [2.155, 2.166, 2.176, 2.187, 2.197]}}, "uniaxial_stress_along_[1 0 0]": {"strain_%": [-1.0, 0.0, 1.0], "stress_GPa": [-5.38, 0.0, 4.84], "volume_change_per_unit_strain": 0.64, "defect": {"change_in_formation_energy_meV": [14, 0, -10], "mean_distance_from_Pt_to_its_6_nearest_C_Å": [2.172, 2.176, 2.18]}}}, "run_times": ["PBEsol relaxation, in the DFT code (128 atoms): 39 s on 32 vCPUs (Intel Xeon).", "PBEsol relaxation and search for lower states of the perfect supercell, in the DFT code (128 atoms): 54 s on 32 vCPUs (AMD EPYC).", "PBEsol relaxation and search for lower states, in the DFT code (128 atoms): 223 s on 32 vCPUs (Intel Xeon).", "PBEsol relaxations and searches for lower states under strain of the perfect supercell, in the DFT code, 3 runs (128 atoms): 163 to 793 s each on 32 vCPUs (AMD EPYC).", "PBEsol relaxations and searches for lower states under strain, in the DFT code, 3 runs (128 atoms): 484 to 1,016 s each on 32 vCPUs (AMD EPYC, Intel Xeon).", "r²SCAN relaxation and search for lower states of the perfect supercell, in the DFT code (128 atoms): 175 s on 32 vCPUs (Intel Xeon).", "r²SCAN relaxation and search for lower states, in the DFT code (128 atoms): 261 s on 32 vCPUs (AMD EPYC).", "RPBE relaxation and search for lower states of the perfect supercell, in the DFT code (128 atoms): 79 s on 32 vCPUs (AMD EPYC).", "RPBE relaxation and search for lower states, in the DFT code (128 atoms): 186 s on 32 vCPUs (AMD EPYC)."]}